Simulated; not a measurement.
{"formula": "AlNbO4", "space_group": "C2/m", "property": "orbital make-up of the electronic states", "method": {"name": "r²SCAN, with Löwdin's projections of the states", "program": "our DFT code", "known_error": "In our tests on 61 crystals, our DFT code and VASP agreed within 0.05 eV on a centre and 1 point on a share nine times in ten, but another choice of orbitals often changes a share by 10 to 60% of itself, and typically moves a centre by 0.1 eV, or by 0.3 for an early metal's d and 0.7 for a metal's p."}, "notes": ["Our DFT code projects the states on free atoms' orbitals, made orthogonal by Löwdin's method, and our own script averages over energy, so counts and shares are approximate.", "A shell's centre is the mean energy of the middle 80% of its filled states, over all its element's atoms, and its marks are the means around their 10% and 90% points. Its count includes its share of the bonds, so a formally empty shell has one too.", "What a shell has below the lowest energy that is counted, as in the 2s bands of N, O and F, is left out, so its count can be short.", "Energies are from the valence-band top, and states are counted down to −12 eV. A shell may have gaps between its marks, so its centre is a mean and needn't be a level. Weight in a distant band can pull a mark far out, and the centre too.", "The shares of the highest filled and the lowest empty state are means over any states that are degenerate with them. Those within 0.3 eV can differ, since a flatter band nearby can outweigh that state.", "The rest of the states lies in shells that aren't named, such as most elements' outer s, or in no orbital, as between the atoms. Most metals' empty p shells aren't projected on, so their neighbours' counts and shares take in part of that weight.", "The remaining notes are on the crystal's structure and ground state.", "A crystal with this formula and space group has been made, but this one began from another, predicted structure, and needn't have the same arrangement of atoms.", "In a wide-gap oxide of Ti, V, Nb, Ta, Mo or W, the gap in r²SCAN is typically 0 to 15% below the measured edge of absorption, by our tests."], "caution": "The crystal's structure or ground state is in some doubt; see the notes after the results.", "structure": {"cell": {"a": 12.052, "b": 3.76, "c": 13.015, "beta": 106.65}, "sites": [["Al", "4i", 0.0946, 0, 0.3439], ["Al", "4i", 0.195, 0, 0.1537], ["Nb", "4i", 0.1074, 0, 0.8655], ["Nb", "4i", 0.1979, 0, 0.6347], ["O", "4i", 0.0573, 0, 0.188], ["O", "4i", 0.0621, 0, 0.683], ["O", "4i", 0.1332, 0, 0.0086], ["O", "4i", 0.1379, 0, 0.4924], ["O", "4i", 0.258, 0, 0.3223], ["O", "4i", 0.269, 0, 0.8289], ["O", "4i", 0.3522, 0, 0.1469], ["O", "4i", 0.3693, 0, 0.6525]], "relaxed_in": "r²SCAN", "starting_structure": "a calculated one from the Materials Project"}, "values": {"filled_shells": {"Al 3p": {"electrons_per_atom": 0.6, "centre_eV": -3.99, "lower_mark_eV": -5.7, "upper_mark_eV": -1.9}, "Nb 4d": {"electrons_per_atom": 2.5, "centre_eV": -3.93, "lower_mark_eV": -5.8, "upper_mark_eV": -1.7}, "O 2p": {"electrons_per_atom": 4.9, "centre_eV": -2.69, "lower_mark_eV": -5.4, "upper_mark_eV": -0.8}}, "shares_within_0.3_eV_of_the_valence_band_top_percent": {"O 2p": 93, "Nb 4d": 4, "Al 3p": 1, "the rest": 2}, "shares_within_0.3_eV_of_the_conduction_band_bottom_percent": {"Nb 4d": 80, "O 2p": 17, "Al 3p": 1, "the rest": 2}, "shares_of_the_highest_filled_state_percent": {"O 2p": 96, "Nb 4d": 2, "the rest": 2}, "shares_of_the_lowest_empty_state_percent": {"Nb 4d": 82, "O 2p": 14, "Al 3p": 3, "the rest": 1}}, "ground_state": {"method": "r²SCAN", "program": "our DFT code", "energy_above_hull_meV_per_atom": 39, "magnetic_order": "none"}, "notes_on_the_results": {"notes": ["The remaining notes are on the crystal's structure and ground state.", "The crystal lies 39 meV per atom above another structure of this formula, one from the Materials Project in space group C2/m too but with its atoms arranged differently."]}, "run_times": {"this_property": ["Our DFT code, r²SCAN single point with density of states (24 atoms, 7×7×7 k-mesh, 16×16×16 k-mesh for the density of states): 4.1 min on 16 vCPUs (AMD EPYC)."]}}